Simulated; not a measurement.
{"reaction": "GeH3(NiPr2) → GeH2 + HNiPr2", "what": "Reductive elimination of H–NiPr2 from (diisopropylamino)germane, in the gas", "ligands": {"NiPr2": "diisopropylamido"}, "about": "Each species is calculated as one uncharged molecule in vacuum, in its lowest form found, whatever its form in a real solid, liquid or vapour. Molecules are chosen to fill series, and some have never been made.", "series": ["Reductive elimination of H–NiPr2 from MH3(NiPr2), in the gas", "Reductive elimination of H–X from GeH3X, in the gas"], "method": {"program": "The DFT code, in Gaussian basis sets, with all electrons and scalar relativity (X2C).", "structures": "Shapes, conformers and spins were searched with the learned potential OrbMol-v2. The lowest few of each spin were then relaxed in PBE0-D3(BJ), which also gave the harmonic vibrations. That used x2c-TZVPPall on C and H, and the energies' basis on other atoms.", "energies": "Single points on those structures, each with a search for lower electronic states, in x2c-TZVPPall (quadruple zeta from K on) with added diffuse functions, and with no counterpoise correction. Open shells are unrestricted, and so is a singlet where that lowers it. Each species has the spin that is lowest in ωB97M-V, which is the main method. ωB97M(2) is a double hybrid.", "CCSD(T)": "On restricted Hartree–Fock orbitals, in x2c-TZVPPall, plus MP2's change on going to x2c-QZVPPall with added diffuse functions. Hf to Hg instead have cc-pwCVTZ-PP and cc-pwCVQZ-PP, with core potentials. The valence is correlated, with any shells just under it, and the rest is frozen. It isn't extrapolated to a complete basis.", "thermal_terms": "An ideal gas at 1 bar, of rigid rotors with PBE0-D3(BJ)'s unscaled harmonic vibrations. The entropy of modes under about 100 cm⁻¹ is damped by Grimme's formula. Only one conformer counts, so entropies and free energies of floppy molecules are rough. All the methods share these terms, and the spin–orbit shift.", "charges_and_bond_orders": "Intrinsic charges and spin populations come from the DFT code's own form of intrinsic atomic orbitals, and bond orders are Wiberg–Mayer indices in similar orbitals.", "spin_orbit_coupling": "Only degenerate radicals' first-order lowering is counted, from their PBE0 orbitals, or for a free atom from the DFT code's built-in PBE atom."}, "check_against_measurements": "This reaction counts as unchecked, as the check had too few cases like it. On 16 measured enthalpies of reductive elimination (of H2, CH4, SiH4 or a halogen, mostly from groups 13 and 14), ωB97M-V is off by a mean of 11 kJ/mol (3.7%), and passes the marks that were set beforehand.", "check_of_the_search": "Of 139 random reactions that were searched again, with 2.5 times the effort and other random starts, 0 of 263 species and 2 of 32 saddles came out over 4 kJ/mol lower. The largest fall in a barrier was 41 kJ/mol (13%). The reaction enthalpies moved by a mean of 0.1 kJ/mol (0.04%). That leaves out 1 whose repeat hadn't ended.", "products_less_reactants": {"enthalpy_at_298_K_kJ_per_mol": {"ωB97M-V": 129.4, "PBE0-D3(BJ)": 140.9, "r²SCAN-D4": 148.0, "ωB97M(2)": 141.7, "CCSD(T)": 138.1}, "agreement": "The 5 values agree on its sign. They span 19 kJ/mol, or 14% of ωB97M-V's.", "its_parts_kJ_per_mol": {"ωB97M-V electronic energy": 131.1, "spin–orbit shift": 0.0, "PBE0-D3(BJ) zero-point energy": -4.9, "heating to 298 K": 3.2}, "PBE0-D3(BJ)_entropy_at_298_K_J_per_mol_K": 164, "ωB97M-V_Gibbs_energy_at_1_bar_kJ_per_mol": {"298 K": 81, "500 K": 47, "700 K": 14}, "D3(BJ)_dispersion's_part_of_PBE0's_value_kJ_per_mol": 15.6}, "barrier": {"path": "One step, in the reactant's spin, in which a hydrogen moves from the centre to the ligand, which leaves. No other mechanism was searched, and one may be faster.", "search": "It's the lowest found in 32 tries with the learned potential OrbMol-v2, refined in PBE0-D3(BJ). Only the potential's own saddle, which lies close by, was followed downhill to both sides.", "check_against_measurements": "This reaction counts as unchecked, as the check had too few cases like it. A check on 9 measured activation energies (of β-hydride elimination from alkyls of B, Al and Ga, and of the decay of SiH4, Si2H6 and GeH4) missed its marks, as only 5 gave a saddle in PBE0. With ωB97M-V added for such saddles, 9 of the same cases give one, and ωB97M-V is off by a mean of 10 kJ/mol (6.3%), and most on Si2H6, whose saddle lies under its products. Its changes between like molecules are 83% off, and too few are clear for a verdict.", "from_the_separate_reactants_to_the_saddle_without_tunnelling": {"enthalpy_at_298_K_kJ_per_mol": {"ωB97M-V": 214.2, "PBE0-D3(BJ)": 200.7, "r²SCAN-D4": 191.3, "ωB97M(2)": 214.5, "CCSD(T)": 208.9}, "agreement": "The 5 values agree on its sign. They span 23 kJ/mol, or 11% of ωB97M-V's.", "its_parts_kJ_per_mol": {"ωB97M-V electronic energy": 221.7, "spin–orbit shift": 0.0, "PBE0-D3(BJ) zero-point energy": -7.0, "heating to 298 K": -0.6}, "PBE0-D3(BJ)_entropy_at_298_K_J_per_mol_K": -4, "ωB97M-V_Gibbs_energy_at_1_bar_kJ_per_mol": {"298 K": 215, "500 K": 216, "700 K": 216}, "D3(BJ)_dispersion's_part_of_PBE0's_value_kJ_per_mol": -0.7}, "saddle_in_PBE0-D3(BJ)": {"imaginary_wavenumber_cm⁻¹": 1464, "breaking": [{"bond": "Ge–H", "length_Å": 1.61, "order": 0.67}, {"bond": "Ge–N", "length_Å": 1.998, "order": 0.84}], "forming": [{"bond": "N–H", "length_Å": 1.508, "order": 0.28}], "moving_hydrogen's_intrinsic_charge_e": 0.14, "centre's_intrinsic_charge_e": 0.24, "atoms_Å": "Ge 0.000 0.000 0.000; H -0.476 -1.467 -0.003; H -0.907 1.035 -0.836; H 0.965 0.136 1.204; C -1.158 2.308 2.577; C -1.305 2.336 1.061; C -2.264 3.433 0.616; N -1.635 1.040 0.485; C -2.913 0.418 0.817; C -2.802 -0.588 1.955; C -3.512 -0.234 -0.421; H -0.483 1.510 2.891; H -2.125 2.154 3.061; H -0.755 3.256 2.939; H -0.319 2.586 0.642; H -3.266 3.286 1.024; H -1.912 4.406 0.963; H -2.339 3.461 -0.472; H -3.593 1.217 1.132; H -2.429 -0.127 2.868; H -2.121 -1.399 1.683; H -3.777 -1.032 2.169; H -4.486 -0.672 -0.195; H -2.863 -1.036 -0.783; H -3.635 0.495 -1.222"}}, "rates": {"method": "Transition-state theory for this one path, with no tunnelling or recrossing. It's capped where the step or its reverse would outrun the collisions of hard spheres 5 Å across. It's the forward rate alone, in the high-pressure limit, so a small molecule at a reactor's pressure can be far slower, and a surface far faster. The rates aren't checked against measurements, and an error of 10 kJ/mol changes one 8-fold at 300 °C. The methods share their entropies, whose error can be tenfold too, and isn't in the spread.", "200 °C": {"log10_of_the_rate_per_s": {"ωB97M-V": -10.8, "PBE0-D3(BJ)": -9.3, "r²SCAN-D4": -8.3, "ωB97M(2)": -10.8, "CCSD(T)": -10.2}, "spread_across_methods_in_powers_of_ten": 2.6, "in_ωB97M-V": {"set_by": "the saddle", "ΔH_kJ_per_mol": 213, "log10_of_the_prefactor_of_exp(−ΔH/RT)_per_s": 12.8}}, "300 °C": {"log10_of_the_rate_per_s": {"ωB97M-V": -6.6, "PBE0-D3(BJ)": -5.4, "r²SCAN-D4": -4.5, "ωB97M(2)": -6.6, "CCSD(T)": -6.1}, "spread_across_methods_in_powers_of_ten": 2.1, "in_ωB97M-V": {"set_by": "the saddle", "ΔH_kJ_per_mol": 213, "log10_of_the_prefactor_of_exp(−ΔH/RT)_per_s": 12.8}}, "400 °C": {"log10_of_the_rate_per_s": {"ωB97M-V": -3.6, "PBE0-D3(BJ)": -2.6, "r²SCAN-D4": -1.9, "ωB97M(2)": -3.7, "CCSD(T)": -3.2}, "spread_across_methods_in_powers_of_ten": 1.8, "in_ωB97M-V": {"set_by": "the saddle", "ΔH_kJ_per_mol": 212, "log10_of_the_prefactor_of_exp(−ΔH/RT)_per_s": 12.8}}}, "species": [{"species": "GeH3(NiPr2)", "name": "(diisopropylamino)germane", "formula": "C6H17GeN", "spin": "singlet", "starts_relaxed": {"by the learned potential": 32, "by DFT, until clearly higher": 3}, "in_PBE0-D3(BJ)": {"bonds_to_the_centre": [{"ligand": "H", "count": 2, "distances_Å": {"Ge–H": 1.527}, "bond_order": 0.95, "relaxed_force_constant_N_per_m": 268, "ligand's_intrinsic_charge_e": -0.09}, {"ligand": "H", "count": 1, "distances_Å": {"Ge–H": 1.541}, "bond_order": 0.91, "relaxed_force_constant_N_per_m": 250, "ligand's_intrinsic_charge_e": -0.13}, {"ligand": "NiPr2", "count": 1, "distances_Å": {"Ge–N": 1.83}, "bond_order": 0.9, "relaxed_force_constant_N_per_m": 332, "ligand's_intrinsic_charge_e": -0.29}], "angles_degrees": {"H–Ge–H": [108, 109, 111], "H–Ge–N": [106, 109, 114]}, "centre's_charge_e": {"intrinsic": 0.6, "Bader": 1.6}, "dipole_moment_D": 0.75, "highest_filled_level_eV": -5.97, "orbital_gap_eV": 5.73, "zero_point_energy_kJ_per_mol": 572.9, "entropy_at_298_K_J_per_mol_K": 444, "strongest_harmonic_infrared_bands_[cm⁻¹,km/mol]": [[844, 158], [1232, 128], [2076, 159], [2156, 123], [3120, 139]], "atoms_Å": "Ge 0.000 0.000 0.000; H -0.128 -1.521 0.061; H -0.209 0.445 -1.461; H 1.388 0.452 0.453; C -1.226 2.440 2.974; C -0.985 2.158 1.496; C -1.793 3.107 0.614; N -1.181 0.747 1.181; C -2.533 0.213 1.308; C -2.547 -1.026 2.194; C -3.207 -0.067 -0.031; H -0.606 1.789 3.591; H -2.271 2.275 3.250; H -0.987 3.479 3.211; H 0.075 2.364 1.307; H -2.866 2.974 0.770; H -1.555 4.148 0.844; H -1.580 2.934 -0.443; H -3.128 0.980 1.813; H -2.122 -0.799 3.172; H -1.952 -1.826 1.747; H -3.564 -1.401 2.331; H -4.239 -0.394 0.113; H -2.688 -0.864 -0.571; H -3.213 0.821 -0.664"}}, {"species": "GeH2", "name": "germylene", "formula": "H2Ge", "spin": "singlet", "spins_tried": ["singlet", "triplet"], "starts_relaxed": {"by the learned potential": 18, "by DFT, until clearly higher": 6}, "in_PBE0-D3(BJ)": {"bonds_to_the_centre": [{"ligand": "H", "count": 2, "distances_Å": {"Ge–H": 1.589}, "bond_order": 0.99, "relaxed_force_constant_N_per_m": 214, "ligand's_intrinsic_charge_e": -0.1}], "angles_degrees": {"H–Ge–H": [91]}, "centre's_charge_e": {"intrinsic": 0.2, "Bader": 0.81}, "dipole_moment_D": 0.24, "highest_filled_level_eV": -6.96, "orbital_gap_eV": 3.93, "zero_point_energy_kJ_per_mol": 28.4, "entropy_at_298_K_J_per_mol_K": 220, "strongest_harmonic_infrared_bands_[cm⁻¹,km/mol]": [[932, 56], [1906, 318], [1917, 357]], "atoms_Å": "Ge 0.000 0.000 0.000; H 1.074 0.072 -1.170; H 0.936 -0.985 0.825"}}, {"species": "HNiPr2", "name": "diisopropylamine", "formula": "C6H15N", "smiles": "CC(C)NC(C)C", "spin": "singlet"}], "run_times": ["search over shapes, conformers and spins, with the learned potential OrbMol-v2, 3 runs (3 to 25 atoms): 16 to 197 s each on 4 vCPUs (AMD EPYC).", "PBE0-D3(BJ) relaxations and vibrations, in the DFT code, 2 runs (22 to 25 atoms): 46 to 376 s each on 8 vCPUs (AMD EPYC).", "single points in four functionals, with PBE0's charges and bond orders, in the DFT code, 3 runs (22 to 25 atoms): 59 to 191 s each on 8 vCPUs (AMD EPYC).", "PBE0-D3(BJ) relaxations and vibrations, in the DFT code (3 atoms): 26 s on 4 vCPUs (AMD EPYC).", "single points in four functionals, with PBE0's charges and bond orders, in the DFT code (3 atoms): 13 s on 4 vCPUs (AMD EPYC).", "CCSD(T) in a triple-zeta basis, and MP2 in a quadruple-zeta one, in the DFT code, 2 runs (25 atoms): 498 to 662 s each on 32 vCPUs (AMD EPYC, Intel Xeon).", "CCSD(T) in a triple-zeta basis, and MP2 in a quadruple-zeta one, in the DFT code (3 atoms): 5 s on 4 vCPUs (AMD EPYC).", "CCSD(T) in a triple-zeta basis, and MP2 in a quadruple-zeta one, in the DFT code (22 atoms): 198 s on 16 vCPUs (AMD EPYC).", "search for the saddle point, with the learned potential OrbMol-v2 (25 atoms): 627 s on 4 vCPUs (AMD EPYC).", "PBE0-D3(BJ) saddle search and vibrations, in the DFT code (25 atoms): 199 s on 8 vCPUs (AMD EPYC)."]}